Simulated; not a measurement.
{"molecule": "GaPhCl2", "what": "The cross section and rate for the ionisation of dichloro(phenyl)gallium by electrons, with its polarisability, in the gas", "formula": "C6H5Cl2Ga", "ligands": {"Ph": "phenyl"}, "about": "Each species is calculated as one molecule in vacuum, in its lowest form found. Molecules are chosen to fill series, and some have never been made.", "series": ["The ions of MPhCl2, in the gas", "The ions of GaCl2X, in the gas", "The ions of GaPhX2, in the gas"], "method": {"structure": "The lowest form found of the neutral, a singlet, from starts that the learned potential OrbMol-v2 proposed. It was relaxed in ωB97X-D3(BJ), in PySCF.", "cross_section": "The binary-encounter-Bethe (BEB) model of Kim and Rudd (Phys. Rev. A 50, 3954), a formula with no fitted constant, on the binding and kinetic energies of Hartree–Fock orbitals from PySCF 2.15.1. Those are in def2-TZVP. The level with the largest share (100%) of the orbital that ωB97X-D3(BJ)'s ion lacks is moved to ωB97M-V's vertical ionisation energy, as is any that lies above that, and the others keep Hartree–Fock's energies, which are often too deep. The rates depend strongly on those levels, so they're rougher than the peak. It's the total over all the ions that a collision gives, but leaves out excitation followed by autoionisation. Orbitals of like energies are listed together. Atoms beyond Ne have that basis uncontracted, and SBKJC core potentials, after Huo and Kim (Chem. Phys. Lett. 319, 576). Ionisation from those cores is left out.", "on_G₀W₀'s_levels": "The same sum, on ωB97X-D3(BJ)'s orbitals in that basis, with their binding energies from PySCF's G₀W₀ (density-fitted, by analytic continuation), and with no level moved. Each estimates a band of the photoelectron spectrum, without spin–orbit coupling, though beyond about 20 eV a real band often breaks up into satellites. Levels that DFT puts deeper than 40 eV only keep DFT's energies, and are marked so. A level's make-up is Löwdin's, in the free atoms' orbitals.", "dipole_and_polarisability": "ωB97M-V without its VV10 term, in PySCF, with all electrons in x2c-TZVPPall and diffuse functions. The polarisability is the electronic part alone, from the dipole in small static fields."}, "checks_against_measurements": ["On 13 measured peak cross sections of main-group molecules (etchants, CO2 and halides of Si, Ga, Ge and Sn), BEB on Hartree–Fock's levels is off by a mean of 1.54 Å² (20.6%), and it misses the limits that were set beforehand (20% in values, 50% in their differences, and 85% of those with the right sign). Its mean signed error is -9.8%, and its largest is 3.71 Å². Its differences between related molecules are 38% off, and 10 of the 11 that are clearly not zero have the right sign. On those 13, BEB on G₀W₀'s levels is off by 22.7%, and misses the limits too. On 7 more (alcohols, oxides of nitrogen and C2H2), which are too few to judge, the two are off by 12.5% and 20.6%, or 16.1% and 19.5% with a rough value for SiMe4.", "The rates, and the cross sections away from the peak, aren't checked.", "On 240 measured photoelectron bands up to 20 eV, of 50 small closed-shell molecules with no metal (matched in order), G₀W₀ is off by a mean of 0.24 eV (1.6%) and at most 1.0 eV, which passes the limit of 3% that was set beforehand. On 58 measured first bands of closed shells, many with heavy atoms, G₀W₀ is off by a mean of 0.15 eV (1.3%) and at most 0.5 eV, which passes the limit of 3% that was set beforehand. Radicals' aren't checked.", "On 16 measured polarisabilities (of hydrides, halides, three metallocenes and OsO4), ωB97M-V is off by a mean of 0.31 Å³ (3.6%), which passes the limit of 6% that was set beforehand, as do its trends. It had no case like this one, so this counts as unchecked."], "vertical_ionisation_energy_eV": {"ωB97M-V": 9.61, "PBE0-D3(BJ)": 9.58, "r²SCAN-D4": 9.49, "B2GP-PLYP-D3(BJ)": 9.68, "CCSD(T)": 9.76}, "Hartree–Fock_orbitals_[binding_eV,kinetic_eV,electrons]": [[9.6, 27.9, 2, "moved to the ionisation energy"], [9.8, 28.0, 2], [11.8, 37.9, 2], [12.4, 25.1, 4], [13.0, 22.3, 2], [13.2, 26.8, 2], [13.7, 28.8, 2], [13.9, 36.2, 2], [14.2, 23.6, 2], [15.2, 31.6, 2], [16.4, 32.1, 2], [16.6, 27.8, 2], [17.4, 39.6, 2], [17.6, 33.8, 2], [19.5, 25.7, 2], [22.7, 39.7, 4], [28.0, 43.7, 4], [28.9, 33.6, 2], [29.4, 28.5, 2], [31.7, 44.9, 2], [33.5, 342.7, 10], [124.6, 166.7, 6], [180.5, 88.6, 2], [306.3, 435.9, 12]], "BEB_cross_section_Å²": {"10 eV": 0.0949, "12 eV": 0.743, "15 eV": 2.83, "20 eV": 7.3, "30 eV": 13.7, "50 eV": 19.2, "70 eV": 20.4, "100 eV": 19.9, "200 eV": 15.9, "500 eV": 9.45, "1000 eV": 5.8}, "its_peak": {"eV": 74, "Å²": 20.4}, "BEB_rate_coefficient_for_Maxwellian_electrons_m³_per_s": {"kT = 2 eV": {"value": 4.7e-16, "with_the_methods'_highest_and_lowest_ionisation_energies": [4.5e-16, 4.8e-16]}, "kT = 3 eV": {"value": 3.9e-15, "with_the_methods'_highest_and_lowest_ionisation_energies": [3.8e-15, 4e-15]}, "kT = 5 eV": {"value": 2.6e-14, "with_the_methods'_highest_and_lowest_ionisation_energies": [2.6e-14, 2.6e-14]}, "kT = 10 eV": {"value": 1.4e-13, "with_the_methods'_highest_and_lowest_ionisation_energies": [1.4e-13, 1.4e-13]}}, "on_G₀W₀'s_levels": {"G₀W₀_levels_[binding_eV,kinetic_eV,electrons,make-up]": [[9.7, 30.3, 4, "96% C 2p"], [10.9, 40.1, 2, "44% Cl 3p, 42% C 2p"], [11.6, 26.1, 4, "98% Cl 3p"], [12.2, 22.5, 2, "86% Cl 3p"], [12.3, 28.1, 2, "64% Cl 3p, 21% C 2p"], [12.7, 37.9, 2, "66% C 2p, 28% H 1s"], [13.0, 29.6, 2, "83% Cl 3p"], [13.1, 25.2, 2, "93% C 2p"], [13.9, 32.9, 2, "51% C 2p, 22% Cl 3p"], [14.9, 33.0, 2, "72% C 2p, 25% H 1s"], [15.4, 30.6, 2, "41% C 2p, 23% Cl 3p"], [15.4, 40.0, 2, "95% C 2p"], [16.0, 32.6, 2, "27% C 2p, 26% H 1s"], [17.7, 26.2, 2, "60% C 2p, 23% H 1s"], [19.9, 41.1, 4, "52% C 2p, 30% C 2s"], [23.8, 53.4, 2, "57% C 2s, 27% C 2p"], [24.0, 46.7, 2, "58% C 2s, 26% C 2p"], [24.4, 101.6, 2, "63% Cl 3s, 23% Ga 3d"], [25.0, 108.2, 2, "60% Cl 3s, 25% Ga 3d"], [26.9, 57.4, 2, "67% C 2s"], [27.2, 343.3, 6, "97% Ga 3d"], [27.3, 258.3, 4, "74% Ga 3d, 20% Cl 3s"], [106.5, 165.6, 6, "100% Ga 3p", "DFT's"], [157.4, 87.9, 2, "99% Ga 3s", "DFT's"], [280.3, 435.4, 12, "99% C 1s", "DFT's"]], "BEB_cross_section_Å²": {"10 eV": 0.0758, "12 eV": 0.844, "15 eV": 3.61, "20 eV": 8.82, "30 eV": 16.0, "50 eV": 21.7, "70 eV": 22.8, "100 eV": 22.1, "200 eV": 17.6, "500 eV": 10.5, "1000 eV": 6.44}, "its_peak": {"eV": 72, "Å²": 22.8}, "BEB_rate_coefficient_for_Maxwellian_electrons_m³_per_s": {"kT = 2 eV": 5.6e-16, "kT = 3 eV": 4.8e-15, "kT = 5 eV": 3.1e-14, "kT = 10 eV": 1.6e-13}, "agreement": "Its first level, at 9.70 eV, is 1% above ωB97M-V's vertical ionisation energy. Its peak is 12% above that on Hartree–Fock's levels, and its rate at kT = 3 eV is 22% above theirs."}, "in_ωB97M-V": {"dipole_moment_D": 3.44, "mean_polarisability_Å³": 18.7}, "atoms_in_ωB97X-D3(BJ)_Å": "Ga 0.000 0.000 0.000; C 0.484 -1.740 -2.266; C 0.885 -2.044 -3.568; C 1.352 -1.030 -4.407; C 1.419 0.288 -3.949; C 1.020 0.592 -2.647; C 0.549 -0.419 -1.794; H 0.117 -2.537 -1.612; H 0.833 -3.075 -3.929; H 1.666 -1.269 -5.428; H 1.784 1.080 -4.609; H 1.076 1.626 -2.291; Cl 0.098 1.979 0.784; Cl -0.753 -1.483 1.332", "run_times": ["ωB97X-D3(BJ) relaxations of a neutral species, with its vibrations, and its single points in four functionals and with spin–orbit coupling, and its ions at that structure, its Hartree–Fock orbitals and its dipole in small fields, in PySCF (14 atoms): 838 s on 8 vCPUs (AMD EPYC).", "ωB97X-D3(BJ) single points of a neutral and its cation, with the neutral's Hartree–Fock orbitals and G0W0 levels, in PySCF (14 atoms): 283 s on 8 vCPUs (AMD EPYC)."]}